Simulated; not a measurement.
{"formula": "Na2PtH6", "space_group": "Fm-3m", "property": "point defect", "of": {"defect": "Sr on Na's site"}, "method": {"name": "DD-RSH-CAM supercell at one k-point, with the atoms held where r²SCAN left them after a search in PBEsol, and corrected for its size", "program": "VASP 6.6.1, with our DFT code for the band gap and the permittivities, and pydefect 0.10.1 for the correction", "known_error": "Seventeen donors' levels were 0.19 eV from measured ones on average, but the six deeper than 0.1 eV were 0.4 off and the worst 1.7."}, "notes": ["Charges from +1 to −1 were calculated, in a supercell of 72 atoms whose images lie 10.3 Å apart. There, at one mean-value k-point, away from Γ, VASP relaxed eleven defect structures with PBEsol, and then, with r²SCAN, the best at each charge that the defect held. A relaxation stops, often at its first step in the second functional, once it is predicted to gain under 4 meV more in the first or 8 meV in the second, and that gain is counted. One that runs out of steps may have up to 50 meV left. The size correction (after Kumagai and Oba) uses a static permittivity of 6.6.", "The remaining notes are on the crystal's structure and ground state.", "The gap in r²SCAN is typically 20 to 30% too narrow, by our tests.", "With spin–orbit coupling a gap in r²SCAN is usually too narrow, so it needn't be nearer the real one than the gap without."], "caution": "Some of these results are doubtful; see the notes after them.", "structure": {"cell": {"a": 7.266}, "sites": [["Na", "8c", 0.25, 0.25, 0.25], ["Pt", "4a", 0, 0, 0], ["H", "24e", 0.2251, 0, 0]], "relaxed_in": "r²SCAN", "starting_structure": "a calculated one from the Materials Project"}, "values": {"stable_charges": null, "transition_levels": null}, "ground_state": {"method": "r²SCAN", "program": "our DFT code", "energy_above_hull_meV_per_atom": 0, "magnetic_order": "none"}, "notes_on_the_results": {"notes": ["VASP then ran DD-RSH-CAM on three of the defect's structures and on the perfect cell, with the atoms held. Those are the states that were stable in r²SCAN or might become so, and the hybrid hasn't tested any other charge. The valence-band top is the perfect cell's highest level, moved by r²SCAN's step from its k-point to the true top, and the gap of 6.1 eV is DD-RSH-CAM's by our DFT code. These values leave out spin–orbit coupling, which narrows the ground state's gap by 0.15 eV. DD-RSH-CAM's share of exact exchange falls from 100% at short range to 32% at long range, which is the inverse of the crystal's electronic permittivity, and is half way between at 0.4 Å. Where a band edge is made of d levels whose shell isn't full, DD-RSH-CAM's gap can be far too wide: by 1 to 3 eV in the monoxides from MnO to NiO (Liu et al., 2020, J. Phys.: Condens. Matter 32, 015502). In our tests it is 0.7 eV too wide in TiO₂, whose shell is empty, and in LiCoO₂, whose cobalt has no moment, it is 6.5 eV where HSE06 gives 4.2.", "Its levels in DD-RSH-CAM aren't settled, since at a charge of 0 a carrier has a wide orbital, which in so small a cell gains up to 0.6 eV too much by exchange with itself.", "Counting from the valence-band top, the study from r²SCAN's energies, in HSE06's gap of 4.6 eV, has (+1/0) shallow, about 0.13 eV from the conduction-band bottom by a hydrogen-like model.", "These further numbers aren't settled. By DD-RSH-CAM's own states, at +1, 0 and −1, (+1/0) lies 0.45 eV below the conduction-band bottom. The energy of so spread an electron depends on the cell. At its one k-point, the perfect crystal's lowest empty level lies 0.76 eV above the conduction-band bottom, and the electron gains up to 0.62 eV by exchange with itself."]}, "run_times": {"this_property": ["Our DFT code, r²SCAN DFPT permittivity and Born charges with their ground state (9 atoms, 5×5×5 k-mesh, further k-points of its own for the field's response): 9 s on 4 vCPUs (AMD EPYC).", "Our DFT code, RPA@r²SCAN dielectric matrix at one q-point with its ground state (9 atoms, 2×2×2 k-mesh, 861 empty bands, 150 eV screening cutoff): 16 s on 4 vCPUs (Intel Xeon).", "Our DFT code, DD-RSH-CAM single point (9 atoms, 4×4×4 k-mesh): 10 s on 16 vCPUs (Intel Xeon).", "Our DFT code, DD-RSH-CAM's screened stand-in single point with band energies (9 atoms, 4×4×4 k-mesh, bands at 1 k-point): 18 s on 16 vCPUs (Intel Xeon).", "Our DFT code, r²SCAN single point (9 atoms, 5×5×5 k-mesh): 3 s on 4 vCPUs (Intel Xeon 6975P-C).", "Our DFT code, HSE06 single point with band energies (9 atoms, 4×4×4 k-mesh, bands at 1 k-point): 6 s on 16 vCPUs (Intel Xeon).", "Our DFT code, r²SCAN single point with band energies (9 atoms, 6×6×6 k-mesh, bands at 4 k-points): 5 s on 4 vCPUs (Intel Xeon).", "Our DFT code, r²SCAN DFPT Γ-point phonons, permittivity and Born charges with their ground state (9 atoms, 5×5×5 k-mesh, further k-points of its own for the field's response): 14 s on 4 vCPUs (Intel Xeon).", "pydefect, finite-size charge corrections, 13 runs: 2 to 3 s each on 4 vCPUs (AMD EPYC), summing to 30 s.", "Its runs, timed or not, include those on the perfect crystal, and the semilocal search for the defect's structures."]}}